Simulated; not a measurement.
{"formula": "In4(P2S6)3", "space_group": "P2_1/c", "property": "the band gap in LAK, TASK, mTASK or HLE17, semilocal stand-ins for a hybrid", "method": {"name": "a meta-GGA made for gaps, starting from the crystal as relaxed in r²SCAN+rVV10", "program": "VASP 6.6.1", "settings": {"functional": "TASK"}, "run_in": "TASK", "in_general": "Each meta-GGA is self-consistent on the ground state's structure and magnetic order, without spin–orbit coupling. Against measured gaps, our mean signed errors for s–p semiconductors and for insulators over 4.5 eV were: TASK +0.1 and −0.5 eV, mTASK +0.4 and +0.5, LAK −0.2 and −2.4, HLE17 −0.3 and −1.7, and r²SCAN −0.6 and −2.5. All were low for oxides with empty d shells, and TASK averaged −0.7 in oxides and fluorides. VASP gives the levels, and our own scripts find the band edges. Any check in GPAW calls Libxc through a wrapper of our own for LAK and HLE17, and makes some of its PAW files afresh."}, "structure": {"cell": {"a": 6.854, "b": 10.537, "c": 18.248, "beta": 107.34}, "sites": [["In", "4e", 0.0004, 0.1497, 0.3242], ["In", "4e", 0.002, 0.179, 0.0107], ["P", "4e", 0.1691, 0.0085, 0.8533], ["P", "4e", 0.1711, 0.5129, 0.6861], ["P", "4e", 0.1704, 0.0035, 0.516], ["S", "4e", 0.2463, 0.5057, 0.584], ["S", "4e", 0.2469, 0.5107, 0.9184], ["S", "4e", 0.2465, 0.1739, 0.9158], ["S", "4e", 0.2538, 0.0183, 0.7571], ["S", "4e", 0.2517, 0.6579, 0.0818], ["S", "4e", 0.2587, 0.6523, 0.4136], ["S", "4e", 0.2581, 0.6734, 0.7459], ["S", "4e", 0.2601, 0.1487, 0.2448], ["S", "4e", 0.2606, 0.1554, 0.5851]], "relaxed_in": "r²SCAN+rVV10", "starting_structure": "a measured one from the Crystallography Open Database"}, "values": {"band_gap_in_TASK_in_eV": 2.63, "excess_of_the_least_direct_gap_over_the_band_gap_in_TASK_in_eV": 0.07}, "notes_on_the_results": {"notes": ["Band gap in TASK, by VASP, on the structure that r²SCAN+rVV10 gave: 2.63 eV, indirect, from the zone-boundary point k = (0.5, 0, 0) to Γ. The least direct gap is 2.70 eV, at Γ. Here k is in the reciprocal axes of the conventional cell.", "Band gap in r²SCAN+rVV10 itself, by our DFT code in the ground state: 1.93 eV, indirect, from the zone-boundary point k = (0.5, 0, 0) to Γ."]}, "run_times": {"this_calculation": ["VASP, TASK ground state and band-edge search (56 atoms, 12 k-points): 3.5 h on 16 vCPUs (Intel Xeon)."]}}